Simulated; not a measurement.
{"formula": "BaCoZnGa2", "space_group": "P4/mmm", "property": "magnetic moments under pressure", "method": {"name": "r²SCAN, from cells of slightly less and more volume with the shape and atoms relaxed, at 0 K", "program": "dft", "known_error": "In our tests of r²SCAN on three strongly magnetic metals, the net moment's fall with pressure was within 12% of the measured one in two of them, but three times too small in YFe₂, and in 29 crystals whose d ln m/d ln V was 1 or more, another meta-GGA found no magnetic order in half, and typically differed by a factor of two in the rest."}, "notes": ["The remaining notes are on the crystal's structure and ground state.", "r²SCAN puts the magnetic metals Cr, Fe and Co too low in energy beside many of their compounds, so one that has been made can seem unstable, most of all where that element is among its competing phases.", "r²SCAN can give a metal moments that are too large, or that the real one lacks, and can choose the wrong order."], "values": {"log_moment_slope_with_log_volume": 2.23, "hydrostatic_bulk_modulus_GPa": 67.6}, "structure": {"cell": {"a": 4.645, "c": 4.803}, "sites": [["Ba", "1a", 0, 0, 0], ["Co", "1d", 0.5, 0.5, 0.5], ["Zn", "1c", 0.5, 0.5, 0], ["Ga", "2e", 0, 0.5, 0.5]], "relaxed_in": "r²SCAN", "starting_structure": "a calculated one from the Alexandria database"}, "ground_state": {"method": "r²SCAN", "program": "dft", "energy_above_hull_meV_per_atom": 89, "magnetic_order": "ferromagnetic"}, "notes_on_the_results": {"notes": ["With 2% less and more volume (steps of 0.02 in ln V), and the shape and atoms relaxed, in the same magnetic order, the pressure changes by +1.41 and −1.29 GPa, which is a bulk modulus of 67.6 GPa. Each 1% of volume changes a by 0.32% and c by 0.36%.", "The integral of the spin density's size, which is 0.25 μB per atom, changes by −4.56% when squeezed and by +4.34% when stretched, so d ln m/d ln V is 2.23. The net moment changes by −0.029 and +0.025 μB per formula unit."]}, "run_times": {"this_property": ["r²SCAN relaxation in a fixed cell, 5 runs (5 atoms, 810 k-points, spin-polarised, 1 step): 7 to 11 s each on 16 vCPUs (AMD EPYC), summing to 48 s."]}}